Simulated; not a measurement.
{"formula": "La3WO7", "space_group": "P2_1/m", "property": "surface energy and band edges", "of": {"face": "(1 2 -1)", "termination": "half a plane of O, with O at 0.56 Å and O at 0.81 Å beneath it as cut"}, "method": {"name": "r²SCAN+U (U = 3 eV on W) on a slab, with HSE06 for the band edges that are marked so", "program": "dft", "known_error": "Magnets with a gap are untested, and on ten faces of other crystals ionisation energies were on average 0.8 eV too low in r²SCAN and 0.4 eV off in HSE06, and up to 1.7 and 1.1 too low. No slab in those tests had a U."}, "notes": ["Those differ slightly, which adds to the error of any difference between the runs, and can by itself fail a check.", "The slab was started in the crystal's magnetic order, and no other was tried at the face.", "The moments are sizes, for each element's outermost atoms, however deep those lie. Each is within a sphere whose radius is about 0.4 of its atom's shortest bond, so a change in that bond at the face changes the value by that alone.", "The cut leaves half of one plane on each side, and a face that ends in a whole plane can have very different values.", "The cut breaks 13.6 La–O (2.43 to 2.73 Å) and 1.9 W–O (2.01 Å) bonds per nm², for the two new faces together.", "The slab is bare and stoichiometric. A learned potential (PET-OMat) chose its cut and starting positions, from which r²SCAN+U relaxed it, with its middle held. A reconstruction may have been missed.", "The values leave out spin–orbit coupling.", "The remaining notes are on the crystal's structure and ground state.", "The gap in r²SCAN+U may be too narrow, but a U on Mo or W can also open a gap in a crystal that is really a metal.", "The magnetic orders were compared without spin–orbit coupling, which is strong on W, and can change which is lowest.", "r²SCAN+U can choose the wrong magnetic order, or give one to a crystal that really has none.", "A U can give moments to a compound with one d electron that really has none, as it does the metal SrVO₃, and VO₂, whose ions really pair.", "With a U, an order of the d orbitals can distort a crystal far more than it really does."], "caution": "Some of these results are doubtful; see the notes after them.", "values": {"surface_energy_J_per_m2": 0.83, "ionisation_energy_eV": 3.81, "electron_affinity_eV": 2.31, "ionisation_energy_hse06_eV": 3.53, "electron_affinity_hse06_eV": 2.21, "gap_at_face_eV": 1.5, "tensile_surface_stress_averaged_over_directions_N_per_m": 0.8, "outer_atoms_move_out_from_slab_middle_A": {"O": -0.22}, "moment_within_spheres_of_topmost_atoms_μB": {"W": {"least": 0, "greatest": 0.61}}, "their_moment_within_spheres_in_the_crystal_μB": {"W": 0.41}}, "structure": {"cell": {"a": 6.674, "b": 7.773, "c": 6.779, "beta": 111.59}, "sites": [["La", "2a", 0, 0, 0], ["La", "2e", 0.0828, 0.25, 0.5278], ["La", "2e", 0.5269, 0.25, 0.0772], ["W", "2d", 0.5, 0, 0.5], ["O", "2e", 0.1501, 0.25, 0.8885], ["O", "2e", 0.4281, 0.25, 0.4345], ["O", "2e", 0.9023, 0.25, 0.1631], ["O", "4f", 0.2007, 0.538, 0.4503], ["O", "4f", 0.4269, 0.5329, 0.1839]], "relaxed_in": "r²SCAN+U (U = 3 eV on W)", "starting_structure": "a calculated one from the Alexandria database", "slab": {"atoms": 132, "thickness_A": 19.1, "surface_cell": {"a": 7.56, "b": 13.57, "gamma": 89.2}}}, "ground_state": {"method": "r²SCAN+U", "program": "dft", "energy_above_hull_meV_per_atom": 10, "magnetic_order": "antiferromagnetic"}, "notes_on_the_results": {"notes": ["In HSE06 the crystal and the slab may have their open shells in different states, so its band edges are less sure.", "In the slab's middle, the orbitals that have a U started from the crystal's own filling. Near its faces they went on from a thinner slab's, which had started from that too. The free atoms were slightly shaken. Some or all of the outer W ions ended in another filling than the crystal's. The outer ions' other fillings weren't searched, and one may lie lower.", "Another cut of this face gives 0.85 J/m², as the mean of its two sides.", "The remaining notes are on the crystal's structure and ground state.", "The crystal's relaxation began in space group Cmcm with 22 atoms in the primitive cell, and didn't keep that symmetry.", "The lowest calculated mixture of competing phases rests on the fitted energy of W, with which that metal's compounds are usually off by 0.1 eV for each of its atoms, and seldom by over 0.3. Alloys and other metal-rich compounds of W are left out in r²SCAN+U, and one of them might lower the mixture."]}, "run_times": {"this_property": ["The learned potential PET-OMat, first guess at the structure, which DFT may not use (22 atoms): 15 s on 4 vCPUs (Intel Xeon).", "The learned potential PET-OMat, screening and relaxations of candidate slabs, 3 runs (at most 96 atoms): from 4.6 min (1 face) to 13 min (13 faces) on 16 vCPUs (AMD EPYC), summing to 23 min.", "r²SCAN+U single point, 18 runs (spin-polarised): from 12 s (22 atoms, 36 k-points) to 5.7 min (132 atoms, 6 k-points, cell with vacuum) on 16 vCPUs (AMD EPYC), summing to 32 min.", "r²SCAN+U relaxation in a fixed cell, 11 runs (spin-polarised): from 37 s (22 atoms, 36 k-points, 6 steps) to 15 min (132 atoms, 6 k-points, cell with vacuum, 9 steps) on 16 vCPUs, summing to 61 min.", "r²SCAN+U single point with band energies, 5 runs (spin-polarised): from 10 s (22 atoms, 3×3×3 k-mesh, bands at 1 k-point) to 13 min (132 atoms, 6 k-points, bands at 17 k-points, cell with vacuum) on 16 vCPUs (AMD EPYC), summing to 28 min.", "HSE06 single point with band energies (22 atoms, 3×3×3 k-mesh, bands at 6 k-points, spin-polarised): 67 s on 16 vCPUs (AMD EPYC).", "PBEsol+U single point, 2 runs (22 atoms, 8 k-points, spin-polarised): 13 s each on 4 vCPUs (AMD EPYC).", "PBEsol+U search for the lowest filling of the orbitals (22 atoms, 8 k-points, spin-polarised, light settings): 89 s on 4 vCPUs (AMD EPYC).", "HSE06 single point with band energies (22 atoms, 3×3×3 k-mesh, bands at 7 k-points, spin-polarised): 8.6 min on 16 vCPUs (AMD EPYC).", "HSE06 single point, 2 runs (88 atoms, 2 k-points, spin-polarised, cell with vacuum): 54 to 68 min each on 32 vCPUs (AMD EPYC).", "HSE06 single point (44 atoms, 4 k-points, spin-polarised, cell with vacuum): 31 min on 16 vCPUs (AMD EPYC).", "HSE06 single point, with its SCF unconverged, 2 runs (44 atoms, 4 k-points, spin-polarised, cell with vacuum): 9.4 to 19 min each on 16 vCPUs (AMD EPYC).", "Together these used 122 vCPU-hours.", "These runs were for 4 cuts of its faces together."]}}